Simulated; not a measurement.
{"what": "Modifying a surface, as before an etch: added S, on bare HfN(100)", "coverage": "12 S atoms in the cell, which is 14.7 per nm², or 3/2 for each (1×1) cell of the unreconstructed face", "series": "The coverage changes, through 1, 2, 4, 6, 8, 12 and 16 in the cell.", "method": "Plane-wave PAW DFT in our DFT code, with a smooth cutoff centred on 570 eV, a shifted 4×4 mesh, a dipole correction, and Gaussian smearing of 0.2 eV, extrapolated to zero. Slabs and gases were relaxed in r²SCAN+rVV10. RPBE and rev-vdW-DF2 are single points on the r²SCAN+rVV10 structures and lattice, and of those only rev-vdW-DF2 has dispersion. The cell keeps the untreated lattice, so a modified layer can be strained. Energies have no zero-point, thermal or spin–orbit terms, and none is a barrier. Each slab's energy had a search for lower electronic states, spin-polarised ones included. Each gas is the lowest of a few shapes, in each functional's own lowest spin, which needn't be the measured ground state.", "starting_surface": "Hf₃₂N₃₂, over 81.5 Å². The slab was cut from the bulk crystal, with 4 atomic layers. The lowest 2 are held at the bulk's places.", "search": "Basin hopping with short anneals, on the learned potentials PET-MAD-XS and PET-MAD-S (1.6), which have no spin, tried 18,015 structures, with the added atoms on the surface, in its bonds and beneath it. From the lowest, 200 more were tried on another learned potential. The lowest structures on like materials, at a neighbouring coverage (after a further search) and with other added elements were also tried here, first on a learned potential. The structure shown was missed by this coverage's own search, and found by a further search from a neighbouring coverage's lowest. The surface's own atoms could move, but none was added or lost. A structure didn't count if a molecule had come off, if two like added atoms had bonded, if one lay among the held atoms, or if it stood over 6 Å above the starting top. DFT calculated 25 of them and relaxed 13, with PET-MAD-S choosing the optimiser's steps. DFT ranked them without spin, apart from the few that had a search for lower states, and then tried 21 of the others again with spin. The lowest in this cell needn't be the real surface's form, nor one that it can reach.", "known_errors": "This surface's values haven't been checked against measurements. On elemental metals, r²SCAN+rVV10 overbound 14 measured adatoms by a mean 12% of their bonds (0.41 eV), and RPBE erred by 5%. Against nine measured enthalpies of reactions among main-group gases, the bare electronic energies were off by a mean 2% (0.16 eV) in r²SCAN+rVV10, 8% in RPBE, 5% in rev-vdW-DF2 and 2% in HSE06. Against four of tungsten's fluorides, which also lack spin–orbit coupling, r²SCAN+rVV10 overbound by a mean 7% (0.9 eV). Removal energies haven't been checked against measurements, and aren't etch rates. They can jump by several eV between coverages, with how well the hole heals. Of about 1,600 whose remaining atoms another calculation also reached, a fifth were over 10% lower with the rest in its lowest known form. RPBE's removal energies can be far below the others'. In one test each on Si, TiN and HfO₂, relaxing the slabs in RPBE at its own volume raised them by 1, 5 and 19% (up to 0.65 eV), which closed under a fifth of that difference. A second search, twice as hard and from another seed, ended over 0.05 eV a cell above or below the first in 3 of 78 plain overlayers, and in 33 of 76 rebuilt layers. Those 33 differed by a median 3% of the mean reaction energy (0.04 eV), and four by over 10%. On the same structures and one k-point, VASP differed from our DFT code by a mean 0.7% in both 173 reaction energies (0.01 eV) and 100 removal energies (0.03 eV). Lower structures can still have been missed. A rebuilt layer's shift of levels depends on the structure that its search ended in, which all the methods share. In 76 such layers a second search moved it by a mean 22% (0.24 eV) in r²SCAN+rVV10, and by up to 2 eV, with a change of sign. It moved 78 plain overlayers' shifts by a mean 4%, and seven of those by 0.05 to 0.5 eV.", "doubts": ["Some of these results are doubtful; see the notes after them."], "lowest_structure_in_r²SCAN+rVV10": "Back bonds broken in the cell: 39. Added atoms that lie beneath a neighbour: 4. Atoms other than H, N, O, S and halogens that lie over 1.2 Å from the starting places that they best match: 8 Hf (up to 6.1 Å; 5 lifted by over 1.5 Å, and at most 5.7). With so many moved, another matching of the atoms could give far fewer broken and new bonds. New bonds among the surface's own atoms: 8 Hf–N.", "reaction_energies_eV (negative is downhill)": [{"reaction": "1/2 S₂(g) → S(surface)", "mean_from_the_starting_surface": {"r²SCAN+rVV10": -2.14, "RPBE": -1.58, "rev-vdW-DF2": -1.82}, "methods_on_its_sign": "they agree", "mean_from_8_to_12_in_the_cell": {"r²SCAN+rVV10": -0.75, "RPBE": -0.43, "rev-vdW-DF2": -0.53}}, {"reaction": "S(g) → S(surface)", "mean_from_the_starting_surface": {"r²SCAN+rVV10": -4.56, "RPBE": -3.93, "rev-vdW-DF2": -4.28}, "methods_on_its_sign": "they agree"}, {"reaction": "H₂S(g) → S(surface) + H₂(g)", "mean_from_the_starting_surface": {"r²SCAN+rVV10": -1.32, "RPBE": -0.82, "rev-vdW-DF2": -1.05}, "methods_on_its_sign": "they agree"}], "taking_off_an_atom": {"about": "The energy to take one atom of the surface into the gas, alone or with ligands from within 5 Å. PET-MAD-S ranked up to 12 unlike atoms that have enough within that reach, mostly with only their own and the nearest others, and DFT relaxed what the easiest of those left behind. That had no further search, so each value is an upper bound on its reaction's energy in this cell. A lone atom was taken from a modified site. Bonds and moves are net changes, since a like atom can drop into the hole. Only these products were tried.", "from_this_surface": [{"leaves_as": "Hf(g)", "its_unpaired_electrons_in_r²SCAN+rVV10": 2, "energy_eV": {"r²SCAN+rVV10": 11.86, "RPBE": 10.19, "rev-vdW-DF2": 11.18}, "methods_on_the_sign": "they agree", "bonds_cut": {"Hf–S": 6}, "net_bonds_gained_by_the_rest": {"Hf–S": 1, "S–S": 2}, "atoms_tried": 7, "largest_move_of_the_rest_Å": 1.43, "doubts": ["Some of these results are doubtful; see the notes after them."], "with_the_rest_in_its_lowest_known_form": {"about": "Another calculation reached a lower structure of the remaining atoms, by taking Hf off the surface with added S (12 in the cell), in another structure of that surface. Getting there from this one may take several hops, which weren't calculated.", "energy_eV": {"r²SCAN+rVV10": 11.74, "RPBE": 10.4, "rev-vdW-DF2": 11.07}, "doubts": ["Some of these results are doubtful; see the notes after them."], "notes_on_the_results": {"doubts": ["It's magnetic in r²SCAN+rVV10 (0.6 μB over all atoms) but hardly or not at all in rev-vdW-DF2, so that may be r²SCAN's known excess of magnetism.", "In r²SCAN+rVV10 the program warned of: density in vacuum.", "In RPBE the program warned of: density in vacuum.", "In rev-vdW-DF2 the program warned of: density in vacuum."]}}, "notes_on_the_results": {"doubts": ["In r²SCAN+rVV10 the program warned of: density in vacuum.", "In RPBE the program warned of: density in vacuum.", "In rev-vdW-DF2 the program warned of: density in vacuum."]}}], "from_the_starting_surface": [{"leaves_as": "Hf(g)", "its_unpaired_electrons_in_r²SCAN+rVV10": 2, "energy_eV": {"r²SCAN+rVV10": 8.68, "RPBE": 7.59, "rev-vdW-DF2": 8.72}, "methods_on_the_sign": "they agree", "bonds_cut": {"Hf–N": 5}, "atoms_tried": 1, "largest_move_of_the_rest_Å": 0.16}]}, "the_modified_layer": {"about": "All in r²SCAN+rVV10, as means over each group. For the surface's own atoms, two numbers are the values before and after the modification. Bonds are judged by distance. A back bond joins two of the starting surface's atoms, other than H and terminal groups, and counts as broken once it's 25% longer or another atom has gone into it. ICOHP (more negative for a stronger covalent bond, and not a bond energy) and the bond order ICOBI come from our DFT code's own, still provisional projection, and compare only between bonds of the same elements. Bader's charges are left out where their basins are in doubt. Löwdin's depend on the projection, and show only trends.", "added_atoms": [{"atoms": "5 S, bonded to 2 Hf", "height_over_those_Å": 1.19, "Bader_charge_e": -0.99, "Löwdin_charge_e": -0.33, "S–Hf": {"length_Å": 2.441, "range_Å": [2.34, 2.6], "ICOHP_eV": -5.05, "ICOBI": 0.96}}, {"atoms": "2 S, bonded to 3 Hf", "height_over_those_Å": 0.95, "Bader_charge_e": -1.16, "Löwdin_charge_e": -0.38, "S–Hf": {"length_Å": 2.539, "range_Å": [2.4, 2.64], "ICOHP_eV": -4.04, "ICOBI": 0.67}}, {"atoms": "2 S, bonded to 4 Hf, with at least one of those over 0.6 Å above it", "height_over_those_Å": 0.0, "Bader_charge_e": -1.25, "Löwdin_charge_e": -0.44, "S–Hf": {"length_Å": 2.682, "range_Å": [2.49, 2.76], "ICOHP_eV": -2.91, "ICOBI": 0.46}}, {"atoms": "1 S, bonded to 4 Hf", "height_over_those_Å": 0.48, "Bader_charge_e": -1.23, "Löwdin_charge_e": -0.46, "S–Hf": {"length_Å": 2.663, "range_Å": [2.56, 2.74], "ICOHP_eV": -3.08, "ICOBI": 0.49}}, {"atoms": "1 S, bonded to 2 Hf and 1 N, with at least one of those over 0.6 Å above it", "height_over_those_Å": -0.19, "Bader_charge_e": -0.34, "Löwdin_charge_e": 0.06, "S–Hf": {"length_Å": 2.718, "range_Å": [2.66, 2.77], "ICOHP_eV": -2.53, "ICOBI": 0.38}, "S–N": {"length_Å": 1.733, "ICOHP_eV": -7.66, "ICOBI": 0.88}}, {"atoms": "1 S, bonded to 3 Hf, with at least one of those over 0.6 Å above it", "height_over_those_Å": 0.73, "Bader_charge_e": -1.11, "Löwdin_charge_e": -0.33, "S–Hf": {"length_Å": 2.538, "range_Å": [2.51, 2.57], "ICOHP_eV": -3.95, "ICOBI": 0.69}}], "lowest_and_highest_added_atom_over_the_starting_top_Å": [0.21, 5.46], "mean_distance_to_the_nearest_like_added_atom_Å": {"S": 3.2}, "the_surface's_atoms": [{"atoms": "3 Hf, bonded to 1 S of the added atoms", "rise_Å": 0.76, "Bader_charge_e": [1.98, 2.4], "change_of_Löwdin_charge_e": 0.36, "back_bonds_an_atom": {"before": 5.7, "kept": 3.7, "broken": 2.0, "new": {"N": 0.7}}, "kept_back_bonds": {"to": "N", "length_Å": [2.265, 2.168], "ICOHP_eV": [-3.62, -4.9], "ICOBI": [0.469, 0.671]}}, {"atoms": "4 Hf, bonded to 2 S of the added atoms", "rise_Å": 0.76, "Bader_charge_e": [2.02, 2.34], "change_of_Löwdin_charge_e": 0.21, "back_bonds_an_atom": {"before": 5.2, "kept": 3.5, "broken": 1.8}, "kept_back_bonds": {"to": "N", "length_Å": [2.258, 2.142], "ICOHP_eV": [-3.9, -5.08], "ICOBI": [0.543, 0.694]}}, {"atoms": "1 lifted Hf, bonded to 3 S of the added atoms", "rise_Å": 3.77, "Bader_charge_e": [2.04, 2.29], "change_of_Löwdin_charge_e": 0.15, "back_bonds_an_atom": {"before": 5.0, "kept": 0.0, "broken": 5.0, "new": {"N": 2.0}}}, {"atoms": "2 lifted Hf, bonded to 4 S of the added atoms", "rise_Å": 3.7, "Bader_charge_e": [2.0, 2.28], "change_of_Löwdin_charge_e": 0.2, "back_bonds_an_atom": {"before": 5.5, "kept": 1.5, "broken": 4.0, "new": {"N": 0.5}}, "kept_back_bonds": {"to": "N", "length_Å": [2.283, 2.213], "ICOHP_eV": [-3.71, -4.4], "ICOBI": [0.517, 0.642]}}, {"atoms": "1 lifted Hf, bonded to 5 S of the added atoms", "rise_Å": 3.9, "Bader_charge_e": [2.04, 2.25], "change_of_Löwdin_charge_e": 0.05, "back_bonds_an_atom": {"before": 5.0, "kept": 0.0, "broken": 5.0, "new": {"N": 1.0}}}, {"atoms": "1 lifted Hf, bonded to 6 S of the added atoms", "rise_Å": 3.1, "Bader_charge_e": [2.04, 2.18], "change_of_Löwdin_charge_e": -0.04, "back_bonds_an_atom": {"before": 5.0, "kept": 0.0, "broken": 5.0}}, {"atoms": "1 N, bonded to 1 S of the added atoms", "rise_Å": -0.13, "Bader_charge_e": [-1.97, -1.5], "change_of_Löwdin_charge_e": 0.09, "back_bonds_an_atom": {"before": 5.0, "kept": 3.0, "broken": 2.0}, "kept_back_bonds": {"to": "Hf", "length_Å": [2.284, 2.178], "ICOHP_eV": [-3.7, -4.46], "ICOBI": [0.516, 0.573]}}], "broken_back_bonds_in_the_cell": 39}, "levels_eV": {"work_function_before_and_after": {"r²SCAN+rVV10": [2.45, 6.75], "RPBE": [2.22, 6.39], "rev-vdW-DF2": [2.84, 6.61]}, "its_change": {"r²SCAN+rVV10": 4.3, "RPBE": 4.18, "rev-vdW-DF2": 3.78}}, "other_structures": {"others_that_r²SCAN+rVV10_relaxed_to_within_0.01_to_0.2_eV_a_cell": 2, "some_with_other_sites_or_bonds (which needn't be the next lowest)": [{"r²SCAN+rVV10_energy_above_this_one_eV_a_cell": 0.17, "added_atoms": "4 S bonded to 3 Hf, with at least one of those over 0.6 Å above it; 3 S bonded to 4 Hf, with at least one of those over 0.6 Å above it; 2 S bonded to 2 Hf; 1 S bonded to 1 N; 1 S bonded to 3 Hf; 1 S bonded to 5 Hf, with at least one of those over 0.6 Å above it. Broken bonds of the surface's own: 44. New ones: 9."}, {"r²SCAN+rVV10_energy_above_this_one_eV_a_cell": 0.2, "added_atoms": "5 S bonded to 4 Hf, with at least one of those over 0.6 Å above it; 3 S bonded to 2 Hf; 1 S bonded to 1 N; 1 S bonded to 3 Hf; 1 S bonded to 3 Hf, with at least one of those over 0.6 Å above it; 1 S bonded to 5 Hf, with at least one of those over 0.6 Å above it. Broken bonds of the surface's own: 40. New ones: 7."}, {"r²SCAN+rVV10_energy_above_this_one_eV_a_cell": 0.26, "added_atoms": "4 S bonded to 4 Hf, with at least one of those over 0.6 Å above it; 3 S bonded to 3 Hf, with at least one of those over 0.6 Å above it; 2 S bonded to 2 Hf; 2 S bonded to 3 Hf; 1 S bonded to 1 Hf and 1 N. Broken bonds of the surface's own: 45. New ones: 9."}]}, "structure": {"about": "Relaxed in r²SCAN+rVV10, in Cartesian Å, and without its 32 deepest atoms.", "cell": [[9.03, 0.0, 0.0], [0.0, 9.03, 0.0], [0.0, 0.0, 26.0]], "added": ["S 5.22 5.10 14.31", "S 2.75 7.27 13.87", "S 6.86 2.44 13.59", "S 0.41 4.79 12.80", "S 0.73 0.71 12.26", "S 7.53 7.33 12.11", "S 3.10 3.15 11.52", "S 5.08 0.00 11.47", "S 7.64 3.39 10.50", "S 2.18 0.23 9.40", "S 7.84 0.75 9.17", "S 8.85 6.29 9.06"], "others": ["Hf 6.88 4.73 12.59", "Hf 3.68 5.44 12.45", "Hf 1.05 7.23 12.26", "Hf 7.45 1.02 11.79", "N 5.31 5.35 11.18", "N 2.21 6.21 10.93", "Hf 1.18 4.25 10.33", "Hf 6.28 6.69 9.88", "Hf 4.57 4.00 9.60", "Hf 4.68 0.30 9.18", "Hf 2.50 6.78 8.95", "N 2.80 4.69 8.81", "N 4.47 7.20 8.77", "N 6.69 8.57 8.71", "N 4.87 2.25 8.63", "N 6.11 5.09 8.41", "N 0.63 3.11 8.36", "Hf 7.66 3.67 7.78", "Hf 1.02 1.27 7.57", "Hf 5.03 6.19 7.03", "Hf 1.99 4.27 6.96", "Hf 6.83 0.09 6.71", "Hf 4.56 2.28 6.65", "Hf 0.01 6.75 6.61", "N 2.12 6.52 6.60", "N 6.78 2.31 6.36", "N 8.96 8.93 6.35", "N 4.75 0.17 6.35", "N 2.38 2.24 6.34", "N 8.91 4.65 6.31", "N 6.83 6.97 6.29", "N 4.24 4.40 6.28"]}, "notes_on_the_results": {"doubts": ["In r²SCAN+rVV10 the program warned of: density in vacuum.", "In RPBE the program warned of: density in vacuum.", "In rev-vdW-DF2 the program warned of: density in vacuum.", "In r²SCAN+rVV10 the work function of the slab's held back has moved by -0.75 eV (24%), so the slab is thin for this layer."]}, "run_times": ["r²SCAN+rVV10 relaxation of the starting surface in our DFT code, with other functionals' single points (64 atoms): 7,246 s on 16 vCPUs (Intel Xeon).", "r²SCAN+rVV10 relaxations of a gas in our DFT code, with other functionals' single points, 5 runs (1 to 3 atoms): 29 to 1,340 s each on 8 vCPUs (AMD EPYC, Intel Xeon).", "relaxations with the treatment undone, on the learned potential PET-MAD-S (1.6): 20 s on 32 vCPUs (AMD EPYC 9755).", "r²SCAN+rVV10 relaxations of the surfaces that products leave behind, in our DFT code, with other functionals' single points, 2 runs (63 to 75 atoms): 1,274 to 2,367 s each on 32 vCPUs (AMD EPYC, AMD EPYC 9755).", "basin hopping on the learned potentials PET-MAD-XS and PET-MAD-S (1.6), 3 runs (76 atoms): 1,035 to 2,163 s each on 16 vCPUs (AMD EPYC, Intel Xeon).", "random changes to structures, with no calculation: 10 s on 4 vCPUs (Intel Xeon).", "relaxations with a learned potential, and not DFT, 3 runs (76 atoms): 1 to 9 s each on one shared H100.", "r²SCAN+rVV10 relaxations of a coverage's candidates in our DFT code, with other functionals' single points, 5 runs (76 atoms): 1,966 to 6,173 s each on 32 vCPUs (AMD EPYC 9755, Intel Xeon 6975P-C)."]}